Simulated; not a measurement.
{"formula": "Ca2YAg3", "space_group": "P4/mmm", "property": "phonon-limited electrical resistivity", "method": {"name": "Harmonic phonons and their coupling to the electrons by linear response in r²SCAN, without spin–orbit coupling, and then the Boltzmann equation, whose result our own script scales to the converged plasma energy", "program": "dft", "known_error": "In our tests it gave 0.35 to 1.6 times the measured resistivities of 37 compounds, and typically 0.85 times."}, "notes": ["The mesh of phonons stands for a supercell 11 Å wide. The electrons' smearing of 0.4 eV, with which the phonons were calculated, can hide a weak charge-density wave. For the sums over the Fermi surface, the phonons and their coupling were interpolated onto a much denser mesh.", "The resistivity that is given without an axis is the inverse of the conductivity's mean over directions, the mean free path is a mean too, and the plasma energy a root mean square.", "In our tests on 20 superconductors, λ in r²SCAN was typically 1.5 times the value inferred from experiment."], "caution": "Some of these results are doubtful; see the notes after them.", "values": {"resistivity_300K_microohm_cm": 18, "resistivity_by_axis_300K_microohm_cm": {"a": 16, "c": 26}, "resistivity_rise_300K_percent_per_K": 0.35, "resistivity_77K_microohm_cm": 3.7, "resistivity_of_8nm_wire_along_best_of_three_axes_300K_microohm_cm": 23, "current_weighted_mean_free_path_300K_nm": 7.2, "drude_lifetime_300K_fs": 11, "electronic_thermal_conductivity_by_wiedemann_franz_300K_W_per_m_K": 41, "plasma_energy_eV": 4.9, "plasma_energy_by_axis_eV": {"a": 5.3, "c": 4.0}, "root_mean_square_fermi_speed_1e6_m_per_s": 0.56, "states_of_both_spins_at_fermi_level_per_eV_per_atom": 0.74, "electron_phonon_coupling_lambda": 0.36, "transport_electron_phonon_coupling": 0.37, "phonon_energy_below_which_half_of_the_transport_coupling_lies_meV": 8.4, "phonon_energy_below_which_half_of_the_resistivity_at_77K_lies_meV": 7.7}, "structure": {"cell": {"a": 3.666, "c": 11.009}, "sites": [["Ca", "2g", 0, 0, 0.3308], ["Y", "1a", 0, 0, 0], ["Ag", "1d", 0.5, 0.5, 0.5], ["Ag", "2h", 0.5, 0.5, 0.1524]], "relaxed_in": "r²SCAN", "starting_structure": "a calculated one from the Alexandria database"}, "ground_state": {"method": "r²SCAN", "program": "dft", "energy_above_hull_meV_per_atom": 21, "magnetic_order": "none"}, "notes_on_the_results": {"notes": ["In μΩ cm, the resistivity is 1207 times the transport coupling, λ_tr, over the square of the plasma energy in eV, times 0.98 for how fully 300 K excites the phonons, and times 0.99 for the rest: the current favours the states that scatter least, and the bands change within kT of the Fermi level. The rise with temperature and the value at 77 K are by Ziman's formula, which at 77 K lay 10 to 80% above the full Boltzmann equation in our tests.", "The wire is a square one along a, the best of three directions at right angles, whose walls scatter every electron diffusely. Wires in other directions may differ: in our two tests on cubic metals, they gave up to 7% more in NiAl, and about twice as much in ReO₃.", "The mean free path isn't scaled to the converged plasma energy, and its convergence with the mesh for the Fermi surface wasn't checked. With an eighth of the points on the mesh for the Fermi surface, the resistivity comes out within 1%, and the wire's differs by under 1%. The full mesh's density of states is within 3% of the converged one. The phonons' own mesh wasn't refined. At q = (0, 0, 0.5), q = (0.5, 0, 0.5) and q = (0.5, 0.5, 0.5) in the reciprocal axes of the cell that is given, where a distortion would double the primitive cell, the phonons are merely interpolated, so an instability there could be missed."]}, "run_times": {"this_property": ["r²SCAN single point, 2 runs (6 atoms): 6 s (64 k-points) and 13 s (588 k-points) on 4 vCPUs (Intel Xeon).", "r²SCAN relaxation (6 atoms, 256 k-points, 2 steps): 11 s on 4 vCPUs (Intel Xeon).", "r²SCAN DFPT electron–phonon coupling with its ground state, Boltzmann resistivity and Eliashberg equations (6 atoms, 432 k-points, 16-point q-mesh, 8,192-point fine k- and q-mesh): 7.6 min on 60 vCPUs (Intel Xeon).", "Together these used 7.6 vCPU-hours."]}}